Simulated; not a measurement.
{"formula": "La2Ni3Al5", "space_group": "Ibam", "property": "magnetic ground state among collinear orders", "method": {"name": "r²SCAN", "program": "dft", "known_error": "On metals of V to Ni other than oxides and halides in our tests, it told rightly whether a magnet has a net moment or is an antiferromagnet in 82 of 96, made strong magnets' net moments 14% too large on average, and gave moments to 13 of 22 that have no magnetic order. Its competing phases and elements may have used any of our builds. Put on one zero, their energies agreed within 0.13 meV per atom in nine of ten, but about one magnetic run in fifty ended in another state."}, "notes": ["The moments are spins alone, and a site's is that within a sphere whose radius is about 0.4 of its atom's shortest bond.", "A label such as Ni1 counts that element's sites, in the structure's order.", "Moments that are too large can reverse the polarisation's sign, as they do in iron.", "In our tests r²SCAN made most magnetic metals' net moments too large, a few by over half. A weak moment can be several times too large, and even a large one may not be real."], "caution": "Some of these results are doubtful; see the notes after them.", "structure": {"cell": {"a": 10.368, "b": 12.479, "c": 5.61}, "sites": [["La", "8j", 0.221, 0.3586, 0], ["Ni", "4a", 0, 0, 0.25], ["Ni", "8j", 0.1007, 0.6396, 0], ["Al", "4b", 0.5, 0, 0.25], ["Al", "8g", 0, 0.2158, 0.25], ["Al", "8j", 0.1591, 0.0888, 0]], "relaxed_in": "r²SCAN", "starting_structure": "a calculated one from the Alexandria database"}, "values": {"magnetic_order": "ferromagnetic", "kind_of_order_is_decided_in_this_method": false, "net_moment_μB_per_formula_unit": 0.16, "magnetisation_T": 0.01, "site_moments_μB": {"Ni1": 0.17}, "spin_polarisation_at_fermi_level_percent": -2, "list_of_orders": [{"order": "parallel spins", "energy_meV_per_magnetic_atom": 0}, {"order": "spins opposed in half of the Ni1–Ni1 pairs at 8.11 Å", "energy_meV_per_magnetic_atom": 0.3}, {"order": "spins opposed in all of the Ni1–Ni1 pairs at 8.11 Å", "energy_meV_per_magnetic_atom": 1.0}, {"order": "no moments", "energy_meV_per_magnetic_atom": 3.3}]}, "ground_state": {"method": "r²SCAN", "program": "dft", "energy_above_hull_meV_per_atom": 102}, "notes_on_the_results": {"notes": ["By their coarse meshes of k-points, the list's energies can be several meV off.", "The polarisation is averaged over about 0.1 eV, and is negative since it favours the minority spin.", "The magnetic order is undecided, since the lowest states are too close to rank with confidence. The values are for one of them. DFT often gives a metal weak moments that the real one lacks, so this one's may not be real.", "No state is clearly lower than this one, of those found from eight collinear starts. The list's distances and energies, per magnetic atom, are from rougher runs with fewer k-points, on the structure relaxed from parallel spins. With the full k-points, and relaxed only where that promised a gain, the best other state lies 0.2 meV per magnetic atom lower. That is so slight that parallel spins are shown by convention. The atoms that count as magnetic here are 1/3 of the Ni."]}}